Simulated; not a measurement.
{"formula": "SrLaO", "space_group": "C2/m", "property": "a calculation that gave no result", "of": {"calculation": "the phonons' Boltzmann equation", "settings": {"functional": "r2SCAN", "temperature": 300, "grain": 100}}, "method": {"name": "the phonons' Boltzmann equation, for the crystal as relaxed in r²SCAN+rVV10", "program": "dft"}, "notes": ["Those differ slightly, which adds to the error of any difference between the runs, and can by itself fail a check.", "The remaining notes are on the crystal's structure and ground state.", "Without a U, r²SCAN+rVV10 can turn an insulating oxide or halide with moments into a metal.", "r²SCAN+rVV10 can give a metal moments that are too large, or that the real one lacks, and can choose the wrong order."], "caution": "The crystal's structure or ground state is in some doubt; see the notes after the results.", "structure": {"cell": {"a": 26.379, "b": 4.157, "c": 8.178, "beta": 92.16}, "sites": [["Sr", "4i", 0.0631, 0, 0.35], ["Sr", "4i", 0.4285, 0, 0.1452], ["La", "4i", 0.2051, 0, 0.1171], ["La", "4i", 0.206, 0, 0.622], ["O", "4i", 0.2515, 0, 0.8754], ["O", "4i", 0.2497, 0, 0.3747]], "relaxed_in": "r²SCAN+rVV10", "starting_structure": "a calculated one from the Alexandria database"}, "ground_state": {"method": "r²SCAN+rVV10", "program": "dft", "energy_above_hull_meV_per_atom": 55, "magnetic_order": "ferrimagnetic", "kind_of_order_is_decided_in_this_method": false}, "notes_on_the_results": {"notes": ["The conductivity isn't settled, since in 1 of the first 2 pairs of displaced supercells the electrons settled with other magnetic moments than the crystal's at rest. The supercells have other k-points and another smearing than the ground state, which can change a metal's moments too.", "The remaining notes are on the crystal's structure and ground state.", "The magnetic order is undecided, since a rougher run with opposed spins, which are slight within the atomic spheres, ended near or below parallel spins and wasn't followed up."]}, "run_times": {"this_calculation": ["Drawing of randomly displaced supercells: 2 s on 4 vCPUs (AMD EPYC).", "r²SCAN+rVV10 single point, 3 runs (spin-polarised): from 4.1 min (36 atoms, 18 k-points) to 12 min (60 atoms, 12 k-points) on 16 vCPUs (AMD EPYC), summing to 21 min.", "r²SCAN+rVV10 single point, with its SCF unconverged (60 atoms, 12 k-points, spin-polarised): 36 min on 16 vCPUs (AMD EPYC).", "r²SCAN+rVV10 single point (60 atoms, 12 k-points, spin-polarised): 4.2 h on 32 vCPUs (AMD EPYC).", "Together these used 149 vCPU-hours."]}}